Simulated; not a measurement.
{"formula": "Sc6CoZn3", "space_group": "P2_1/m", "property": "plasma frequency and Fermi velocity", "method": {"name": "r²SCAN", "program": "The DFT code and BoltzTraP2 26.3.1", "known_error": "In our tests on 28 metals, its plasma frequencies missed the measured ones by 13% in the median and were mostly too high, most of all in the magnets Fe and FeSn, at 1.7 and 2.6 times the measured."}, "notes": ["BoltzTraP2 interpolated the bands from 1100 irreducible k-points. The sums over the Fermi surface are at 300 K, without spin–orbit coupling. The plasma frequency is Drude's, unscreened. All electrons are taken to have one mean free path λ, which isn't calculated. Correlations that make electrons heavier are left out.", "These are the figures of the magnetic order that is given, and can change much with that order.", "The remaining notes are on the crystal's structure and ground state.", "r²SCAN puts the magnetic metals Cr, Fe and Co too low in energy beside many of their compounds, so one that has been made can seem unstable, most of all where that element is among its competing phases.", "r²SCAN can give a metal moments that are too large, or that the real one lacks, and can choose the wrong order."], "caution": "The crystal's structure or ground state is in some doubt; see the notes after the results.", "structure": {"cell": {"a": 8.176, "b": 4.728, "c": 10.466, "beta": 109.76}, "sites": [["Sc", "2e", 0.0236, 0.25, 0.4114], ["Sc", "2e", 0.268, 0.25, 0.0024], ["Sc", "2e", 0.3732, 0.25, 0.346], ["Sc", "2e", 0.3844, 0.25, 0.6417], ["Sc", "2e", 0.6503, 0.25, 0.1711], ["Sc", "2e", 0.8276, 0.25, 0.8353], ["Co", "2e", 0.5419, 0.25, 0.904], ["Zn", "2e", 0.0905, 0.25, 0.7209], ["Zn", "2e", 0.7327, 0.25, 0.5303], ["Zn", "2e", 0.9786, 0.25, 0.1312]], "relaxed_in": "r²SCAN", "starting_structure": "a calculated one from the Alexandria database"}, "values": {"plasma_frequency_eV": 1.48, "rms_fermi_velocity_1e5_m_per_s": 1.6, "resistivity_times_mean_free_path_1e-16_ohm_m2": 40.2, "lowest_plasma_frequency_eV": 1.32, "highest_plasma_frequency_eV": 1.62, "resistivity_times_mean_free_path_along_best_axis_1e-16_ohm_m2": 34.0, "resistivity_times_mean_free_path_along_worst_axis_1e-16_ohm_m2": 48.4, "spin_polarisation_of_current_percent": 9}, "ground_state": {"method": "r²SCAN", "program": "dft", "energy_above_hull_meV_per_atom": 53, "magnetic_order": "ferromagnetic", "kind_of_order_is_decided_in_this_method": false}, "notes_on_the_results": {"notes": ["The plasma frequency is 1.62 eV along b, 1.50 at 10° from a and 1.32 at 10° from the normal to the ab plane, with a root mean square of 1.48.", "The resistivity times λ is 34.0 × 10⁻¹⁶ Ω m² along b, 40.6 at 2° from a and 48.4 at 2° from the normal to the ab plane, with a harmonic mean of 40.2.", "The mean plasma frequency is 1.10 eV for the majority spin and 1.00 eV for the minority spin, which add in squares. In these sums the two spins have 0.44 and 0.19 states per eV and atom, with root-mean-square velocities of 1.41 and 1.98 × 10⁵ m/s. With one relaxation time, the current's spin polarisation is 9%, in favour of the majority spin.", "The remaining notes are on the crystal's structure and ground state.", "The magnetic order is undecided, since the lowest states are too close to rank with confidence."]}, "run_times": {"this_property": ["r²SCAN single point with band energies, 9 runs (20 atoms, 240 k-points, spin-polarised): from 82 s (bands at 366 k-points) to 6.2 min (bands at 367 k-points) on 16 vCPUs, summing to 36 min.", "BoltzTraP2, band interpolation and Boltzmann transport, 4 runs (20 atoms): from 5 s (23 bands, 63 irreducible k-points) to 10 s (24 bands, 1,100 irreducible k-points) on 4 vCPUs (AMD EPYC), summing to 25 s.", "Together these used 9.6 vCPU-hours."]}}